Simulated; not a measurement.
{"formula": "EuSbF8", "space_group": "P2_1/m", "property": "band gap", "method": {"name": "HSE06, without phonons or spin–orbit coupling", "program": "dft", "known_error": "We have no test on trivalent europium, whose empty 4f level may set the gap, and in our tests on three chalcogenides of divalent europium, whose gaps start from 4f levels, HSE06 was 1 to 1.5 eV narrower than the measured gap."}, "notes": ["Spin–orbit coupling, which is left out, splits a partly filled f shell, and may change this gap markedly.", "Coordinates of k are in the reciprocal axes of the conventional cell.", "The remaining notes are on the crystal's structure and ground state.", "r²SCAN puts Eu's filled 4f levels too high, which narrows the gap of a compound of divalent Eu or closes it, and its volume can be 5% too small. It also binds trivalent Eu too weakly, by about 0.6 eV for each Eu atom beyond its usual error, in our test against measurement.", "r²SCAN can choose the wrong magnetic order, or give one to a crystal that really has none."], "caution": "The crystal's structure or ground state is in some doubt; see the notes after the results.", "values": {"band_gap_eV": 4.64, "gap_type": "direct", "valence_top_at": "Γ", "conduction_bottom_at": "Γ", "least_direct_gap_eV": 4.64, "band_gap_with_spin_orbit_eV": null}, "structure": {"cell": {"a": 6.305, "b": 6.607, "c": 7.055, "beta": 105.84}, "sites": [["Eu", "2e", 0.0842, 0.25, 0.4233], ["Sb", "2e", 0.6961, 0.25, 0.8097], ["F", "2e", 0.4578, 0.25, 0.916], ["F", "2e", 0.5013, 0.25, 0.5514], ["F", "2e", 0.8861, 0.25, 0.0724], ["F", "2e", 0.9605, 0.25, 0.7276], ["F", "4f", 0.196, 0.5257, 0.6038], ["F", "4f", 0.279, 0.0362, 0.2065]], "relaxed_in": "r²SCAN", "starting_structure": "a guess, made by putting other elements into another crystal's structure, and relaxing or resizing it with learned potentials"}, "ground_state": {"method": "r²SCAN", "program": "dft", "energy_above_hull_meV_per_atom": 0, "band_gap_eV": 0.84, "band_gap_with_spin_orbit_eV": 0.78, "magnetic_order": "ferromagnetic", "kind_of_order_is_decided_in_this_method": false}, "notes_on_the_results": {"notes": ["Both edges belong to the majority spin.", "The conduction bands are as low at the zone-boundary point k = (0, 0, 0.5), to within 0.01 eV.", "HSE06 with spin–orbit coupling isn't set up here for magnets. The change that the coupling makes in r²SCAN would leave a gap of 4.58 eV, but what it does to this partly filled shell there needn't hold in HSE06.", "The remaining notes are on the crystal's structure and ground state.", "Its Eu has a moment of about 6 μB, which marks it as trivalent, or nearly so. The real trivalent ion has no moment in its ground state, since its orbital moment, which is left out here, cancels its spin. r²SCAN also puts its one empty majority-spin 4f level at or just above the Fermi level, which closes any real gap or makes it far too narrow.", "The magnetic order is undecided, since the lowest states are too close to rank with confidence."]}, "run_times": {"this_property": ["HSE06 single point with band energies (20 atoms, 24 k-points, bands at 4 k-points, spin-polarised): 90 s on 16 vCPUs (Intel Xeon)."]}}